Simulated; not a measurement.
{"formula": "GaMoO4", "space_group": "I4_1md", "property": "electronic permittivity and Born charges", "method": {"name": "HSE06 perturbation theory, with the ions held, on the structure from r²SCAN+U (U = 2.7 eV on Mo), in its magnetic order", "program": "dft", "known_error": "In our tests of HSE06 on 15 magnetic insulators, beside four in which it gave no value or didn't finish, the electronic permittivity was typically 6% from the measured one, and no crystal's mean error was much over 10%, except in two compounds of Eu, whose values were 20 and 51% too high, but no tested crystal had a moment on a 4d or 5d metal."}, "notes": ["The indices and the reflectance, at normal incidence, hold well below the gap and above the vibrations, and the polarisability is by Clausius and Mossotti's relation. A single permittivity is a mean over directions, and the single index and the reflectance follow from the mean electronic permittivity. The principal indices are listed lowest first, and the birefringence is their spread.", "Tensors have x along a and y in the plane of a and b, and a Born tensor is that of the atom at its site's listed position, with a row for each direction of the field. An element's sites are numbered in the structure's order.", "The structure's stability wasn't tested in HSE06.", "The remaining notes are on the crystal's structure and ground state.", "The gap in r²SCAN+U may be too narrow, but a U on Mo or W can also open a gap in a crystal that is really a metal.", "r²SCAN+U can choose the wrong magnetic order, or give one to a crystal that really has none.", "A U can give moments to a compound with one d electron that really has none, as it does the metal SrVO₃, and VO₂, whose ions really pair."], "caution": "Some of these results are doubtful; see the notes after them.", "values": {"electronic_permittivity": 5.3, "refractive_index": 2.3, "principal_refractive_indices": [2.255, 2.327, 2.327], "birefringence": 0.071, "reflectance_below_the_gap": 0.156, "electronic_polarisability_Å3_per_formula_unit": 8.96, "electronic_permittivity_tensor": [[5.41, 0, 0], [0, 5.41, 0], [0, 0, 5.09]], "born_charges_e": [{"site": "Ga", "mean": 3.97, "tensor": [[4.28, 0, 0], [0, 3.26, 0], [0, 0, 4.37]]}, {"site": "Mo", "mean": 6.2, "tensor": [[8.0, 0, 0], [0, 5.38, 0], [0, 0, 5.21]]}, {"site": "O1", "mean": -2.16, "tensor": [[-1.34, 0, 0], [0, -2.73, 1.03], [0, 0.64, -2.41]]}, {"site": "O2", "mean": -2.92, "tensor": [[-1.31, 0, 0], [0, -5.08, -0.2], [0, 0.1, -2.38]]}]}, "structure": {"cell": {"a": 6.411, "c": 6.196}, "sites": [["Ga", "4a", 0, 0, 0], ["Mo", "4a", 0, 0, 0.4819], ["O", "8b", 0, 0.1938, 0.2479], ["O", "8b", 0, 0.206, 0.7631]], "relaxed_in": "r²SCAN+U (U = 2.7 eV on Mo)", "starting_structure": "a calculated one from the Alexandria database"}, "ground_state": {"method": "r²SCAN+U", "program": "dft", "energy_above_hull_meV_per_atom": 20, "magnetic_order": "antiferromagnetic"}, "notes_on_the_results": {"notes": ["The field's k-mesh was a little too coarse. So HSE06's response is corrected by half of the change that PBEsol+U shows from that mesh to a converged one, since HSE06's electronic permittivity changed by about that share in our tests. Uncorrected, the mean electronic permittivity is 5.23."]}, "run_times": {"this_property": ["HSE06 single point (12 atoms, 32 k-points, spin-polarised): 49 s on 16 vCPUs (AMD EPYC).", "HSE06 DFPT permittivity and Born charges with their ground state (12 atoms, 32 k-points, spin-polarised): 10 min on 16 vCPUs (AMD EPYC).", "PBEsol+U single point, 5 runs (12 atoms, spin-polarised): from 7 s (45 k-points, light settings) to 27 s (7×7×7 k-mesh) on 4 vCPUs (AMD EPYC), summing to 63 s.", "PBEsol+U search for the lowest filling of the orbitals, 2 runs (12 atoms, 3×3×3 k-mesh, spin-polarised, light settings): 5 to 20 s each on 4 vCPUs (AMD EPYC).", "PBEsol+U single point with band energies (12 atoms, 7×7×7 k-mesh, bands at 98 k-points, spin-polarised): 16 s on 16 vCPUs (AMD EPYC).", "PBEsol+U single point with band energies (12 atoms, 7×7×7 k-mesh, bands at 19 k-points, spin-polarised): 25 s on 4 vCPUs (AMD EPYC).", "PBEsol+U DFPT permittivity and Born charges with their ground state (12 atoms, 32 k-points, spin-polarised): 2.1 min on 4 vCPUs (AMD EPYC).", "PBEsol+U DFPT permittivity and Born charges with their ground state (12 atoms, 5×5×5 k-mesh, 6×6×6 k-mesh for the field's response in a reduced basis, 8×8×8 k-mesh for the sum of the electric susceptibility, spin-polarised): 2.2 min on 16 vCPUs (AMD EPYC).", "Together these used 3.9 vCPU-hours."]}}